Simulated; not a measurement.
{"formula": "Ce2O3", "space_group": "P-3m1", "property": "Bader charges", "method": {"name": "r²SCAN+U (U = 1 eV on Ce), with Bader's analysis of the density", "program": "our DFT code", "known_error": "In our tests on over 100 crystals, our DFT code's and VASP's mean charges of an element differed by 0.01 e in the median, and by about 0.3 e at most, in perchlorates, where our DFT code's match a calculation with all the electrons."}, "notes": ["Sites are numbered by element in the order of the structure's list, and are given only where an element's atoms differ by 0.05 e or more.", "A Bader charge is not an oxidation state: in a salt it's usually smaller, and in an alloy it also counts how the atoms share the space.", "Our own script averages the atoms' charges, and gives any maximum of the density on a bond between two like atoms of a non-metal or metalloid to those atoms.", "The remaining notes are on the crystal's structure and ground state.", "A real form can lie above another if it is made at high pressure or temperature. DFT can also misrank two forms, as r²SCAN puts rutile above anatase, and hcp Co above bcc.", "In our tests on UO₂, CeO₂ and CeF₃, the gap in r²SCAN+U was about 1 to 3 eV too narrow (against the measured gaps in Chen and Kaltsoyannis, J. Phys. Chem. C 126, 11426, 2022; Lukens et al., Chemical Science, 2023; and Itoh et al., Journal of Luminescence, 2009).", "r²SCAN+U can choose the wrong magnetic order, or give one to a crystal that really has none."], "caution": "The crystal's structure or ground state is in some doubt; see the notes after the results.", "structure": {"cell": {"a": 3.877, "c": 6.091}, "sites": [["Ce", "2d", "1/3", "2/3", 0.2458], ["O", "1a", 0, 0, 0], ["O", "2d", "1/3", "2/3", 0.6457]], "relaxed_in": "r²SCAN+U (U = 1 eV on Ce)", "starting_structure": "a calculated one from the Materials Project"}, "values": {"mean_charges_e": {"Ce": 2.08, "O": -1.38}, "charges_of_unlike_sites_e": {"O1": -1.43, "O2": -1.36}, "mean_basin_volumes_Å3": {"Ce": 18.1, "O": 14.4}}, "ground_state": {"method": "r²SCAN+U", "program": "our DFT code", "energy_above_hull_meV_per_atom": 24, "magnetic_order": "antiferromagnetic"}, "notes_on_the_results": {"notes": ["The remaining notes are on the crystal's structure and ground state.", "The crystal lies 24 meV per atom above another structure of this formula, one from the Materials Project in space group Ia-3."]}, "run_times": {"this_property": ["Our DFT code, r²SCAN+U single point with Bader charges (5 atoms, 576 k-points, spin-polarised): 45 s on 4 vCPUs (AMD EPYC)."]}}